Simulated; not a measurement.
{"formula": "LaGe5", "space_group": "Immm", "property": "surface energy and work function", "of": {"face": "(0 1 1)", "terminations": ["Ge, with Ge at 0.13 Å and Ge at 0.26 Å beneath it as cut", "Ge, with La at 0.69 Å beneath it as cut"]}, "method": {"name": "r²SCAN on a slab", "program": "dft", "known_error": "In our r²SCAN tests, work functions were 0.2 eV too low on average and up to 0.7 (37 faces of 16 crystals), and five elements' mean surface energies within 21% of measurement; compounds' are untested."}, "notes": ["The surface stress is rough: in our test on one face of a metal, it went from 0.8 to 1.9 N/m with the mesh and the thickness.", "The cut breaks 16.9 La–Ge (3.17 to 3.53 Å) and 12.7 Ge–Ge (2.50 to 2.93 Å) bonds per nm², for the two new faces together.", "The slab's two sides differ, so its energy and stress are their means, and any pair of numbers is in the order of the terminations.", "The slab is bare and stoichiometric. A learned potential (PET-OMat) chose its cut and starting positions, from which r²SCAN relaxed it, with its middle held. A reconstruction may have been missed, and no other thickness was tried."], "values": {"mean_surface_energy_J_per_m2": 0.85, "work_function_eV": [4.54, 4.14], "mean_tensile_surface_stress_averaged_over_directions_N_per_m": 1.3, "outer_atoms_move_out_from_slab_middle_A": [{"Ge": 0.12}, {"Ge": 0.0}]}, "structure": {"cell": {"a": 3.981, "b": 6.33, "c": 10.085}, "sites": [["La", "2a", 0, 0, 0], ["Ge", "2d", 0.5, 0, 0.5], ["Ge", "8l", 0, 0.1979, 0.3268]], "relaxed_in": "r²SCAN", "starting_structure": "a calculated one from the Materials Project", "slab": {"atoms": 18, "thickness_A": 16.1, "surface_cell": {"a": 3.98, "b": 6.28, "gamma": 71.5}}}, "ground_state": {"method": "r²SCAN", "program": "dft", "energy_above_hull_meV_per_atom": 117, "magnetic_order": "none"}, "notes_on_the_results": {"notes": ["Another cut of this face gives 0.85 J/m²."]}, "run_times": {"this_property": ["The learned potential PET-OMat, first guess at the structure, which DFT may not use (6 atoms): 13 s on 4 vCPUs (AMD EPYC).", "The learned potential PET-OMat, screening and relaxations of candidate slabs, 3 runs (at most 112 atoms): from 33 s (1 face) to 3.8 min (13 faces) on 16 vCPUs, summing to 5.0 min.", "r²SCAN relaxation in a fixed cell, 5 runs (cell with vacuum): from 18 s (18 atoms, 60 k-points, 5 steps) to 93 s (36 atoms, 30 k-points, 8 steps) on 16 vCPUs (AMD EPYC), summing to 5.2 min.", "r²SCAN single point, 10 runs: from 13 s (6 atoms, 2,106 k-points) to 86 s (36 atoms, 63 k-points, cell with vacuum) on 16 vCPUs (AMD EPYC), summing to 6.8 min.", "Together these used 4.5 vCPU-hours.", "These runs were for 5 cuts of its faces together."]}}